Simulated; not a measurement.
{"formula": "Sc4Ir7Ge6", "space_group": "Im-3m", "property": "thermal expansion", "method": {"name": "the quasi-harmonic approximation to first order (Grüneisen's relation), by finite displacements in r²SCAN", "program": "The DFT code for the forces and stresses, with our own scripts for the phonons and their sums", "known_error": "In our test of r²SCAN on 24 metals, mostly elements, the mean coefficient near 300 K was typically 10% from the measured one, and nine in ten were within 27%."}, "notes": ["The phonons are frozen waves at one special wavevector, in a supercell of 34 atoms, with the crystal pulled and pushed by up to 0.8%.", "The modes and the stiffness are kept as at 0 K, so above 300 K a real crystal's coefficient usually rises further than these do.", "The full quasi-harmonic approximation, which lets the crystal soften as it swells and here, as a simplification, takes each frequency as a straight line in the strain, is no surer than the first order.", "In our test, a finer set of wavevectors typically moved the Grüneisen parameter of a group of modes by under 0.1, but by up to 0.4, and its mean frequency by up to 6%.", "The listed modes are at the volume of 0 K, and their Grüneisen parameters are for pressure from all sides. A single mode's is less sure than a group's, above all at a low frequency.", "Left out are defects, melting and other changes of phase, and any anharmonicity beyond the modes' shift with strain.", "A mean coefficient is over the directions, and at one temperature unless a range is named. The bulk moduli are Reuss's bound. Those at 0 and 300 K are the static lattice's at those temperatures' volumes, so they have only the softening that comes from swelling. The modes are grouped by frequency, and their Grüneisen parameters are weighted by heat capacity. Those, the thermal pressures and any compliances are at the volume of 0 K with zero-point motion, and the mean coefficient is the thermal pressure over three times the modulus there.", "The values leave out spin–orbit coupling."], "values": {"mean_linear_expansion_at_300_K_1e-6_per_K": 8.5, "mean_linear_expansion_by_temperature_1e-6_per_K": {"100 K": 5.7, "200 K": 7.9, "300 K": 8.5, "400 K": 8.7, "500 K": 8.8, "700 K": 8.9, "1000 K": 9.0, "1300 K": 9.0}, "mean_linear_expansion_from_300_to_1000_K_1e-6_per_K": 8.9, "fully_quasi_harmonic_expansion_at_300_K_1e-6_per_K": 8.9, "mean_gruneisen_parameter_at_300_K": 1.97, "mean_frequency_by_third_of_the_modes_cm-1": {"lowest": 99, "middle": 162, "highest": 245}, "gruneisen_parameter_by_third_of_the_modes": {"lowest": 2.0, "middle": 2.0, "highest": 1.9}, "part_of_mean_expansion_by_third_of_the_modes_1e-6_per_K": {"lowest": 3.0, "middle": 3.0, "highest": 2.5}, "thermal_pressure_at_300_K_MPa_per_K": 4.9, "zero_point_swelling_percent_of_volume": 0.32, "volume_at_300_K_Å3_per_atom": 16.04, "density_at_300_K_g_per_cm3": 11.94, "static_bulk_modulus_GPa": 193, "bulk_modulus_at_0_K_GPa": 190, "bulk_modulus_at_300_K_GPa": 186, "heat_capacity_at_constant_pressure_at_300_K_J_per_K_mol_atoms": 24.1, "specific_heat_at_300_K_J_per_g_K": 0.209, "electrons_part_of_heat_capacity_J_per_K_mol_atoms": 0.3, "calculated_wavevectors": [{"at": "N", "modes_as_cm-1_and_gruneisen_parameter": [[58, 1.9], [69, 2.5], [75, 1.6], [77, 1.8], [83, 2.1], [92, 1.5], [100, 2.1], [102, 1.8], [105, 2.0], [108, 2.0], [109, 2.4], [110, 2.8], [112, 2.1], [117, 2.0], [119, 1.7], [120, 2.4], [127, 2.2], [128, 2.0], [129, 2.0], [130, 1.9], [134, 2.0], [139, 1.6], [144, 2.2], [149, 2.1], [157, 2.4], [157, 2.1], [166, 2.0], [174, 2.25], [175, 2.09], [178, 1.67], [185, 2.38], [199, 1.54], [202, 2.2], [202, 2.44], [220, 1.64], [224, 1.86], [230, 2.07], [230, 2.05], [235, 1.71], [236, 1.86], [239, 2.11], [239, 1.97], [242, 1.98], [246, 1.86], [246, 1.67], [252, 1.75], [257, 1.96], [259, 1.8], [263, 1.72], [267, 1.96], [277, 1.8]]}]}, "structure": {"cell": {"a": 8.147}, "sites": [["Sc", "8c", 0.25, 0.25, 0.25], ["Ir", "2a", 0, 0, 0], ["Ir", "12d", 0.25, 0, 0.5], ["Ge", "12e", 0.3131, 0, 0]], "relaxed_in": "r²SCAN", "starting_structure": "a calculated one from the Materials Project"}, "ground_state": {"method": "r²SCAN", "program": "dft", "energy_above_hull_meV_per_atom": 0, "magnetic_order": "none"}, "notes_on_the_results": {"notes": ["The wavevectors were chosen by the learned potentials PET-OMAD and PET-MAD, which give 8.1 and 9.5 × 10⁻⁶/K for the mean coefficient at 300 K, on structures that the potentials relaxed and DFT didn't. In our tests such a set typically missed a denser one's mean coefficient by 1%, and one time in ten by 4%.", "No mode at these wavevectors has a negative Grüneisen parameter.", "In DFT the crystal has no imaginary mode at the wavevectors that were calculated for these numbers, near the volume that zero-point motion gives it. The electrons are smeared by 0.25 eV, which can hide an instability that comes from states near the Fermi level. The crystal is stable throughout the zone in the learned potentials PET-OMAD, PET-MAD and PET-OMat, on structures that the potentials relaxed and DFT didn't.", "A separate calculation of its harmonic spectrum, by frozen waves, found no imaginary mode at its own wavevectors."]}, "run_times": {"this_property": ["The learned potential PET-OMAD, relaxation, and quasi-harmonic phonons in supercells (17-atom unit cell): 1.7 min on 4 vCPUs (AMD EPYC).", "The learned potential PET-MAD, relaxation, and quasi-harmonic phonons in supercells (17-atom unit cell): 2.8 min on 4 vCPUs (AMD EPYC).", "The learned potential PET-OMat, relaxation, and quasi-harmonic phonons in supercells (17-atom unit cell): 1.7 min on 4 vCPUs (AMD EPYC).", "r²SCAN single point, 8 runs (17 atoms, 6×6×6 k-mesh): 14 to 20 s each on 4 vCPUs (AMD EPYC), summing to 2.4 min.", "r²SCAN single point, 18 runs (34 atoms, 60 k-points): 30 to 80 s each on 16 vCPUs, summing to 16 min.", "Together these used 4.8 vCPU-hours."]}}